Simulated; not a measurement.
{"formula": "TiTa5Mn4", "space_group": "P4/mmm", "property": "orbital make-up of the electronic states", "method": {"name": "r²SCAN, with Löwdin's projections of the states", "program": "our DFT code", "known_error": "In our tests on 61 crystals, our DFT code and VASP agreed within 0.05 eV on a centre and 1 point on a share nine times in ten, but another choice of orbitals often changes a share by 10 to 60% of itself, and typically moves a centre by 0.1 eV, or by 0.3 for an early metal's d and 0.7 for a metal's p."}, "notes": ["Our DFT code projects the states on free atoms' orbitals, made orthogonal by Löwdin's method, and our own script averages over energy, so counts and shares are approximate.", "A shell's centre is the mean energy of the middle 80% of its filled states, over all its element's atoms, and its marks are the means around their 10% and 90% points. Its count includes its share of the bonds, so a formally empty shell has one too.", "Energies are from the Fermi level, and states are counted down to −12 eV, or −17 for Ti 3d and Ta 5d. A shell may have gaps between its marks, so its centre is a mean and needn't be a level. Weight in a distant band can pull a mark far out, and the centre too.", "Densities of states are of both spins, and are converged to about 5%, except beside narrow peaks and in dips. Those at the Fermi level are averaged over about 0.1 eV, so beside a steep edge they take in its tail.", "The rest of the states lies in shells that aren't named, such as most elements' outer s, or in no orbital, as between the atoms. Most metals' empty p shells aren't projected on, so their neighbours' counts and shares take in part of that weight.", "These states are calculated without spin–orbit coupling, which would split Ta 5d."], "values": {"filled_shells": {"Ti 3d": {"electrons_per_atom": 2.9, "centre_eV": -1.28, "lower_mark_eV": -3.3, "upper_mark_eV": -0.3}, "Ta 5d": {"electrons_per_atom": 4.0, "centre_eV": -2.56, "lower_mark_eV": -4.4, "upper_mark_eV": -0.8}, "Mn 3d": {"electrons_per_atom": 6.0, "centre_eV": -1.87, "lower_mark_eV": -3.7, "upper_mark_eV": -0.8}}, "states_at_the_fermi_level_per_eV_per_atom": 0.4, "mean_states_per_eV_per_atom_in_ranges_from_the_fermi_level": {"−1.5 to 0 eV": 1.21, "−0.3 to 0 eV": 0.52, "0 to 0.3 eV": 0.37, "0 to 1.5 eV": 0.91}, "shares_at_the_fermi_level_percent": {"Ta 5d": 34, "Mn 3d": 23, "Ti 3d": 20, "the rest": 23}, "states_at_the_fermi_level_per_eV_per_atom_of_its_element": {"Ti 3d": 0.8, "Ta 5d": 0.27, "Mn 3d": 0.23}}, "structure": {"cell": {"a": 3.055, "c": 15.82}, "sites": [["Ti", "1a", 0, 0, 0], ["Ta", "1d", 0.5, 0.5, 0.5], ["Ta", "2h", 0.5, 0.5, 0.1167], ["Ta", "2h", 0.5, 0.5, 0.3079], ["Mn", "2g", 0, 0, 0.2117], ["Mn", "2g", 0, 0, 0.4041]], "relaxed_in": "r²SCAN", "starting_structure": "a calculated one from the Alexandria database"}, "ground_state": {"method": "r²SCAN", "program": "our DFT code", "energy_above_hull_meV_per_atom": 24, "magnetic_order": "none"}, "notes_on_the_results": {"notes": ["Within 1.5 eV of the Fermi level the density of states, per eV and atom and averaged over about 0.1 eV, is highest (2.26) at +1.25 eV. Within 1.5 eV of the Fermi level it is lowest (0.36) at +0.25 eV."]}, "run_times": {"this_property": ["Our DFT code, r²SCAN single point with density of states (10 atoms, 432 k-points, 2,205-point k-mesh for the density of states): 18 s on 16 vCPUs (AMD EPYC)."]}}